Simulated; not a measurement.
{"formula": "Zr3Ni4Bi4", "space_group": "I-42m", "property": "spin–orbit splittings at the band edges", "method": {"name": "r²SCAN with spin–orbit coupling", "program": "dft", "known_error": "In our tests on 11 semiconductors with no atom heavier than tellurium, r²SCAN's split-off energies were typically 5% under the measured ones (in Carrier and Wei, arXiv:cond-mat/0403409), while its gaps are usually too narrow, and its spin splittings have had only one test against measurement (Sakano et al., arXiv:1205.3005)."}, "notes": ["The bands, and so the gap, were made self-consistent with spin–orbit coupling, with no atom moved.", "Coordinates of k are in the reciprocal axes of the conventional cell."], "caution": "Some of these results are doubtful; see the notes after them.", "values": {"r²SCAN_gap_without_the_coupling_eV": 0.62, "r²SCAN_gap_with_the_coupling_eV": 0.55, "valence_top_at": "near k = (0.52, 0.47, 0.01)", "conduction_bottom_at": "zone-boundary point k = (0, 0, 1)", "valence_spin_splitting_meV": 41, "valence_spin_splitting_coefficient_α_eV_Å": 0.56, "conduction_spin_splitting_meV": 0, "conduction_spin_splitting_coefficient_α_eV_Å": 0.08}, "structure": {"cell": {"a": 6.205, "c": 12.228}, "sites": [["Zr", "2a", 0, 0, 0], ["Zr", "4d", 0, 0.5, 0.25], ["Ni", "8i", 0.2345, 0.2345, 0.1301], ["Bi", "4c", 0, 0.5, 0], ["Bi", "4e", 0, 0, 0.2682]], "relaxed_in": "r²SCAN", "starting_structure": "a calculated one from the Open Quantum Materials Database"}, "ground_state": {"method": "r²SCAN", "program": "dft", "energy_above_hull_meV_per_atom": 0, "magnetic_order": "none"}, "notes_on_the_results": {"notes": ["In so narrow a gap the coupling may have inverted the bands, which this calculation doesn't check.", "Without the coupling, the conduction edge at the zone-boundary point k = (0, 0, 1) has three levels within 56 meV. With it, the second pair of levels there lies 90 meV higher than the first, and the third 137 meV higher. The closest fit to one threefold level has a split-off energy of 103 meV. That doesn't count as a value, since without the coupling another level lies 321 meV higher, and the coupling here may be strong enough to mingle the two.", "Without the coupling, the valence edge isn't a threefold level that lies clear of the other bands, so it gets no split-off energy.", "Spins at the valence edge: the band's two branches lie 41 meV apart. The edge lies 0.038 Å⁻¹ from the zone-boundary point k = (0.5, 0.5, 0), where time reversal makes them meet, and 10 meV higher than the band there. Near that point they part by 2αk, with a linear coefficient α of 0.56 eV Å along [1 −1 0] and next to nothing across it. The spins keep mostly to one axis, along [1 1 0]. Their component along it makes up 99% of their squared length, with each direction of k weighted by its splitting squared. The points that are equivalent to it, or nearly, have other axes, and over them all the share is 50%. Rashba's pattern makes up 41% of the spins' squared length, with the same weights.", "Spins at the conduction edge: the band's two branches lie within 1 meV of each other. Near the zone-boundary point k = (0, 0, 1) they part by 2αk, with a linear coefficient α of 0.08 eV Å across [0 0 1] and next to nothing along it. The spins turn the opposite way to k as k goes round the point, in Dresselhaus's pattern. Their component along any one axis makes up at most 50% of their squared length, with each direction of k weighted by its splitting squared. Rashba's pattern makes up 0% of the spins' squared length, with the same weights.", "The remaining notes are on the crystal's structure and ground state.", "Spin–orbit coupling narrows the gap in r²SCAN little, if at all. In our tests on such compounds of Pb, Bi or Po, that gap was typically 20 to 30% narrower than HSE06's, which may itself be too wide."]}, "run_times": {"this_property": ["r²SCAN+SOC single point with band energies (11 atoms, 75 k-points, with a search for the band edges over many further k-points): 48 s on 16 vCPUs (AMD EPYC)."]}}